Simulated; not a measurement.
{"formula": "Li3Fe2TiO6", "space_group": "P-1", "property": "relaxed structure and formation energy", "method": {"name": "r²SCAN+U (U = 2.5 eV on Fe and 1.4 eV on Ti)", "program": "dft", "known_error": "On oxides and halides with a U in our tests, it missed measured formation enthalpies by 0.03 eV per atom and volumes by 1% on average. Its competing phases and elements may have used any of our builds. Put on one zero, their energies agreed within 0.13 meV per atom in nine of ten, but about one magnetic run in fifty ended in another state."}, "notes": ["A learned potential took the relaxation's first steps, and DFT finished it. No distortion of lower symmetry was looked for, except any that an order of spins or orbitals brings, so the crystal may be unstable against one.", "The hull is built from a list of measured and predicted phases of these elements, in the same method. Most of those were relaxed by a learned potential and then loosely by DFT, which in a few left the potential's cell as it was.", "The energies of the metals with a U, and of O₂, F₂ and Cl₂, each have a shift that is fitted to measured formation enthalpies.", "A label such as Li1 counts that element's sites, in the structure's order.", "The formation energy is relative to bcc Li, Fe's fitted energy, Ti's fitted energy and O₂'s fitted energy.", "Its gap is called direct or indirect in the zone of the magnetic cell, which is twice as large as the crystal's primitive cell and folds its bands.", "In our tests on oxides, the gap in r²SCAN with a U missed measured ones by 0.5 eV on average, and was about as often too wide as too narrow.", "r²SCAN+U can choose the wrong magnetic order, or give one to a crystal that really has none."], "caution": "Some of these results are doubtful; see the notes after them.", "values": {"formation_energy_eV_per_atom": -2.283, "energy_above_hull_meV_per_atom": 46, "band_gap_eV": 1.24, "gap_is_direct": false, "least_direct_gap_eV": 1.27, "density_g_per_cm3": 4.17, "volume_Å3_per_atom": 9.18, "magnetic_order": "antiferromagnetic", "kind_of_order_is_decided_in_this_method": true, "net_moment_μB_per_formula_unit": 0.0, "dimensions_of_bonding": 3, "is_polar": false, "nearest_neighbours_Å": {"Ti–O": 1.95, "Fe–O": 2.02, "Li–O": 2.06}, "neighbours": {"Li1 and Li2": "6 O at 2.06 to 2.22 Å [LiO₆ octahedron, angles 82 to 96°]", "Fe": "6 O at 2.02 to 2.19 Å and 1 Fe at 2.66 Å [FeO₆ octahedron, angles 79 to 98°]", "Ti": "6 O (2 at 1.95, 2 at 1.98 and 2 at 1.99 Å) [TiO₆ octahedron, angles 84 to 96°]", "O1": "3 Fe (1 at 2.02, 1 at 2.03 and 1 at 2.04 Å) and 3 Li (1 at 2.06, 1 at 2.07 and 1 at 2.19 Å)", "O2": "1 Ti at 1.95 Å, 2 Fe at 2.06 and 2.17 Å and 3 Li (1 at 2.13, 1 at 2.16 and 1 at 2.21 Å)", "O3": "2 Ti at 1.98 and 1.99 Å, 3 Li (1 at 2.11, 1 at 2.21 and 1 at 2.22 Å) and 1 Fe at 2.19 Å"}, "shortest_distances_of_other_pairs_Å": {"Li–Li": 2.9, "Li–Fe": 2.9, "Li–Ti": 2.95, "Ti–Ti": 2.96, "Fe–Ti": 3.02}, "lowest_mixture_of_other_formulas": [{"formula": "Li2TiO3", "space_group": "C2/c", "share_of_atoms": 0.5, "formation_energy_eV_per_atom": -2.877, "structure_is_from": "the Materials Project"}, {"formula": "LiFeO2", "space_group": "I4_1/amd", "share_of_atoms": 0.333, "formation_energy_eV_per_atom": -1.949, "structure_is_from": "the Materials Project"}, {"formula": "Fe3O4", "space_group": "Imma", "share_of_atoms": 0.146, "formation_energy_eV_per_atom": -1.65, "structure_is_from": "the Materials Project"}, {"formula": "Fe", "share_of_atoms": 0.021}], "energy_above_that_mixture_meV_per_atom": 46}, "structure": {"cell": {"a": 2.959, "b": 5.944, "c": 6.6, "alpha": 103.48, "beta": 102.32, "gamma": 90.19}, "sites": [["Li", "1a", 0, 0, 0], ["Li", "2i", 0.3261, 0.6635, 0.664], ["Fe", "2i", 0.3519, 0.1495, 0.6526], ["Ti", "1c", 0, 0.5, 0], ["O", "2i", 0.1379, 0.0775, 0.3288], ["O", "2i", 0.157, 0.5904, 0.312], ["O", "2i", 0.4995, 0.7228, 0.9994]], "relaxed_in": "r²SCAN+U (U = 2.5 eV on Fe and 1.4 eV on Ti)", "before_relaxation": {"source": "a calculated one from the Materials Project", "space_group": "C2/m", "cell": {"a": 13.068, "b": 2.986, "c": 6.024, "beta": 103.52}, "sites": [["Li", "2a", 0, 0, 0], ["Li", "4i", 0.3321, 0, 0.6689], ["Fe", "4i", 0.3287, 0, 0.157], ["Ti", "2c", 0, 0, 0.5], ["O", "4i", 0.155, 0, 0.5863], ["O", "4i", 0.1664, 0, 0.0741], ["O", "4i", 0.5, 0, 0.2772]]}}, "notes_on_the_results": {"notes": ["The crystal's relaxation began in space group C2/m with 12 atoms in the primitive cell, and didn't keep that symmetry.", "Through its 6 O, Li1 shares edges with 6 Li, 4 Fe and 2 Ti, and corners with 2 Fe and 4 Ti. Through its 6 O, Li2 shares edges with 6 Li, 4 Fe and 2 Ti, and corners with 5 Fe and 1 Ti. Through its 6 O, Fe shares edges with 6 Li, 4 Fe and 2 Ti, and corners with 6 Li. Through its 6 O, Ti shares edges with 6 Li, 4 Fe and 2 Ti, and corners with 6 Li.", "No other structure of this formula was found to lie lower.", "The lowest calculated mixture of competing phases rests on the fitted energy of Fe, with which that metal's compounds are usually off by 0.1 eV for each of its atoms, and seldom by over 0.3. Alloys and other metal-rich compounds of Fe are left out in r²SCAN+U, and one of them might lower the mixture.", "Occupations of the d shells' natural orbitals, out of 1 for each spin, with U = 2.5 eV on Fe and 1.4 eV on Ti: Fe, majority 1.00 × 3, 0.99 × 2 and minority 0.56, 0.20, 0.16, 0.07 × 2; Ti, 0.31, 0.30, 0.18, 0.17, 0.16 in both spins."]}, "run_times": {"relaxation_and_ground_state": ["The learned potential PET-OMat, first guess at the structure, which DFT may not use (12 atoms): 7 s on 4 vCPUs (AMD EPYC).", "r²SCAN+U single point (12 atoms, 96 k-points, spin-polarised): 44 s on 4 vCPUs (Intel Xeon).", "r²SCAN+U single point (24 atoms, 60 k-points, spin-polarised, light settings): 3.0 min on 16 vCPUs (Intel Xeon).", "r²SCAN+U search for the lowest filling of the orbitals (12 atoms, 30 k-points, spin-polarised, light settings): 4.4 min on 4 vCPUs (Intel Xeon).", "r²SCAN+U single point, 4 runs (12 atoms): from 10 s (120 k-points, light settings) to 21 s (96 k-points, spin-polarised) on 4 vCPUs (Intel Xeon), summing to 66 s.", "r²SCAN+U single point, 22 runs (spin-polarised): from 4 s (12 atoms, 128 k-points, light settings) to 56 s (24 atoms, 200 k-points) on 16 vCPUs, summing to 5.9 min.", "r²SCAN+U relaxation, 6 runs (spin-polarised): from 11 s (12 atoms, 180 k-points, 5 steps) to 34 s (12 atoms, 400 k-points, 2 steps) on 16 vCPUs, summing to 2.4 min.", "r²SCAN+U single point with band energies, 2 runs (24 atoms, 200 k-points, spin-polarised): 18 s (bands at 52 k-points) and 75 s (bands at 180 k-points) on 16 vCPUs.", "Together these used 3.8 vCPU-hours."]}}